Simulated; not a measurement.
{"formula": "Ti2CS", "space_group": "P6_3/mmc", "property": "the elastic constants, and the bulk, shear and Young's moduli", "method": {"name": "small strains, starting from the crystal as relaxed in revPBE+D3", "program": "our DFT code", "run_in": "revPBE+D3", "as_run": ["Our DFT code strained the relaxed crystal, in revPBE+D3."], "in_general": "The cell is strained slightly along each independent direction, its atoms are relaxed, and the elastic constants are read from the stresses, in the ground state's own method and magnetic order. The moduli are Hill's means for a dense polycrystal at 0 K. They say how a perfect crystal gives at first, and nothing of when it yields or breaks. Our DFT code, VASP or ABINIT gives the forces and stresses, and our own scripts fit the constants to them. Outside our DFT code they also relax the atoms, and they correct VASP's stress for its cutoff."}, "notes": ["Our DFT code strained the relaxed crystal, in revPBE+D3."], "values": {"bulk_modulus_in_GPa": 202, "shear_modulus_in_GPa": 155, "Young's_modulus_in_GPa": 370}, "structure": {"cell": {"a": 3.141, "c": 11.07}, "sites": [["Ti", "4f", "1/3", "2/3", 0.6002], ["C", "2a", 0, 0, 0], ["S", "2c", "1/3", "2/3", 0.25]], "relaxed_in": "revPBE+D3", "starting_structure": "a measured one from the Crystallography Open Database"}, "notes_on_the_results": {"notes": ["Elastic constants in GPa (atoms relaxed under strains of about 2%, x along a and y in the plane of a and b): C₁₁ = 367, C₁₂ = 105, C₁₃ = 120, C₃₃ = 394, C₄₄ = 199.", "A polycrystal, by Hill's mean: bulk modulus 202 GPa, shear modulus 155 GPa, Young's modulus 370 GPa, Poisson's ratio 0.19."]}, "run_times": {"this_calculation": ["Our DFT code, revPBE+D3 relaxation in a fixed cell for the elastic constants, 4 runs (8 atoms, 2,904 k-points): from 7 s (3 steps) to 29 s (4 steps) on 16 vCPUs, summing to 72 s."]}}